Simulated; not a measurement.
{"formula": "PdCl2", "space_group": "R-3", "property": "electric field gradients and quadrupole couplings", "method": {"name": "r²SCAN+rVV10", "program": "dft", "known_error": "In our tests on 74 crystals, 83 quadrupole couplings of various elements lay typically 10% from the measured ones, and within 25% four times in five, though small ones can be far off."}, "notes": ["The gradients are for atoms at rest. Vzz is the tensor's principal value of largest size. A coupling is the size of eQVzz/h, for the isotope's tabulated quadrupole moment Q (Stone, IAEA, INDC(NDS)-0833, 2021). A site's number counts its element's sites in the structure's order.", "The remaining notes are on the crystal's structure and ground state.", "Another structure of this formula may hold other molecules, as an isomer does, and then isn't a form of the same compound."], "caution": "The crystal's structure or ground state is in some doubt; see the notes after the results.", "structure": {"cell": {"a": 12.916, "c": 8.536}, "sites": [["Pd", "18f", 0.0582, 0.1669, 0.3392], ["Cl", "18f", 0.0507, 0.7768, 0.5017], ["Cl", "18f", 0.0586, 0.1677, 0.8169]], "relaxed_in": "r²SCAN+rVV10", "starting_structure": "a calculated one from the Materials Project"}, "values": {"sites": {"Pd": {"Vzz_1e21_V_per_m2": null}, "Cl1": {"Vzz_1e21_V_per_m2": -22.7, "asymmetry": 0.16, "Vzz_axis": "at 89° to its shortest bond (to Pd)", "isotope": "35Cl", "quadrupole_coupling_size_MHz": 44.8, "highest_NQR_line_MHz": 22.5}, "Cl2": {"Vzz_1e21_V_per_m2": -23.3, "asymmetry": 0.07, "Vzz_axis": "at 90° to its shortest bond (to Pd)", "isotope": "35Cl", "quadrupole_coupling_size_MHz": 45.9, "highest_NQR_line_MHz": 23.0}}}, "ground_state": {"method": "r²SCAN+rVV10", "program": "dft", "energy_above_hull_meV_per_atom": 5, "magnetic_order": "none"}, "notes_on_the_results": {"notes": ["In 10²¹ V/m², Vzz comes out as −14.8 (asymmetry 0.02) at Pd. That isn't given as a value, since it's what is left of large parts that cancel, on which our codes have disagreed.", "By Löwdin's projections, Cl1's p orbital along the axis of Vzz holds 1.99 electrons, and the two across it 1.66 each on average; Cl2's p orbital along the axis of Vzz holds 1.99 electrons, and the two across it 1.65 each on average. These counts move charge from anions to cations, so they compare only between sites with like neighbours, and to about 0.03 electron. In our tests such counts followed large changes of a gradient, but not always those of about 10%.", "The remaining notes are on the crystal's structure and ground state.", "The crystal lies 5 meV per atom above another structure of this formula, one from the Materials Project in space group P2_1/c.", "In our tests on crystals of molecules, so narrow a gap in r²SCAN+rVV10 was typically 25 to 40% narrower than HSE06's."]}, "run_times": {"this_property": ["r²SCAN+rVV10 single point with electric field gradients (18 atoms, 5×5×5 k-mesh): 14 s on 16 vCPUs (Intel Xeon).", "r²SCAN+rVV10 single point (18 atoms, 5×5×5 k-mesh): 11 s on 16 vCPUs (AMD EPYC).", "Together these used 6.7 vCPU-minutes."]}}